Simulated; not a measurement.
{"formula": "Ti2FeNiSb2", "space_group": "R3m", "property": "electronic permittivity and Born charges", "method": {"name": "HSE06 perturbation theory, with the ions held, on the structure from r²SCAN", "program": "dft", "known_error": "In our tests of HSE06 on 19 crystals without moments, the electronic permittivity was typically 2% from the measured one, and at worst 35% too low."}, "notes": ["The indices and the reflectance, at normal incidence, hold well below the gap and above the vibrations, and the polarisability is by Clausius and Mossotti's relation. A single permittivity is a mean over directions, and the single index and the reflectance follow from the mean electronic permittivity. The principal indices are listed lowest first, and the birefringence is their spread.", "Tensors have x along a and y in the plane of a and b, and a Born tensor is that of the atom at its site's listed position, with a row for each direction of the field. An element's sites are numbered in the structure's order.", "The structure's stability wasn't tested in HSE06.", "The values leave out spin–orbit coupling."], "caution": "Some of these results are doubtful; see the notes after them.", "structure": {"cell": {"a": 4.176, "c": 20.228}, "sites": [["Ti", "3a", 0, 0, 0], ["Ti", "3a", 0, 0, 0.4927], ["Fe", "3a", 0, 0, 0.1182], ["Ni", "3a", 0, 0, 0.6221], ["Sb", "3a", 0, 0, 0.2447], ["Sb", "3a", 0, 0, 0.7483]], "relaxed_in": "r²SCAN", "starting_structure": "a calculated one from the Materials Project"}, "values": {"electronic_permittivity": 18.6, "refractive_index": 4.31, "principal_refractive_indices": [4.276, 4.33, 4.33], "birefringence": 0.054, "reflectance_below_the_gap": 0.389, "electronic_polarisability_Å3_per_formula_unit": 20.8, "electronic_permittivity_tensor": [[18.7, 0, 0], [0, 18.7, 0], [0, 0, 18.3]], "born_charges_e": [{"site": "Ti1", "mean": 2.79, "tensor": [[2.63, 0, 0], [0, 2.63, 0], [0, 0, 3.13]]}, {"site": "Ti2", "mean": 3.65, "tensor": [[3.94, 0, 0], [0, 3.94, 0], [0, 0, 3.07]]}, {"site": "Fe", "mean": -6.94, "tensor": [[-7.08, 0, 0], [0, -7.08, 0], [0, 0, -6.65]]}, {"site": "Ni", "mean": -3.49, "tensor": [[-3.39, 0, 0], [0, -3.39, 0], [0, 0, -3.7]]}, {"site": "Sb1", "mean": 1.31, "tensor": [[1.18, 0, 0], [0, 1.18, 0], [0, 0, 1.58]]}, {"site": "Sb2", "mean": 2.68, "tensor": [[2.73, 0, 0], [0, 2.73, 0], [0, 0, 2.58]]}]}, "ground_state": {"method": "r²SCAN", "program": "dft", "energy_above_hull_meV_per_atom": 0, "magnetic_order": "none"}, "notes_on_the_results": {"notes": ["Where the gap without exact exchange is narrow or closed, as it is here, HSE06's electronic permittivity can be far off.", "The remaining notes are on the crystal's structure and ground state.", "Without spin–orbit coupling, a narrow gap in r²SCAN of a compound of Sb, Te, Hg or Tl can be too wide as well as too narrow."]}, "run_times": {"this_property": ["HSE06 single point (6 atoms, 108 k-points): 15 s on 16 vCPUs (AMD EPYC).", "HSE06 DFPT permittivity and Born charges with their ground state (6 atoms, 108 k-points, further k-points of its own for the field's response): 54 s on 16 vCPUs (AMD EPYC).", "Together these used 18 vCPU-minutes."]}}